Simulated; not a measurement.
{"formula": "Na3TcBr7", "space_group": "Cm", "property": "refractive index and optical absorption", "method": {"name": "r²SCAN+rVV10 by independent particles, moved to HSE06's gap, without excitons, local fields, phonons or spin–orbit coupling", "program": "dft", "known_error": "We have no test on magnets, and in our tests on 54 other crystals with direct gaps over 1.2 eV, it missed the refractive index measured below the gap by 3% on average."}, "notes": ["In a magnet one shift for all transitions is crude, and those within an ion's own shell, which colour many such crystals, are missing.", "The onsets share the error of HSE06's gap. In our one test on a magnet of a 4d or 5d metal HSE06's gap was about 2 eV wider than the measured one, and in 44 magnetic insulators of 3d metals it missed by 0.7 eV on average.", "The remaining notes are on the crystal's structure and ground state.", "Without a U, the gap in r²SCAN+rVV10 of a compound with moments on an open d shell can be several times too narrow.", "r²SCAN+rVV10 can choose the wrong magnetic order, or give one to a crystal that really has none."], "caution": "The crystal's structure or ground state is in some doubt; see the notes after the results.", "values": {"refractive_index_at_long_wavelengths": 2.05, "electronic_permittivity": 4.21, "refractive_index_at_589_nm": 2.29, "refractive_index_at_589_nm_by_polarisation": {"at 16° from c": 2.18, "along b": 2.26, "at 31° from a": 2.41}, "birefringence_at_long_wavelengths": 0.067, "birefringence_at_589_nm": 0.236, "abbe_number": null, "onset_of_direct_absorption_at_1_per_μm_eV": 2.36, "onset_above_band_gap_eV": 0.05, "onset_of_direct_absorption_at_10_per_μm_eV": 2.45, "direct_absorption_at_589_nm_per_μm": 0, "efficiency_of_an_ideal_solar_cell_0.5_μm_thick_by_direct_absorption_percent": 13.3}, "structure": {"cell": {"a": 9.666, "b": 9.953, "c": 6.726, "beta": 104.96}, "sites": [["Na", "2a", 0, 0, 0], ["Na", "4b", 0.0267, 0.2752, 0.4727], ["Tc", "2a", 0.5225, 0, 0.9694], ["Br", "2a", 0.3664, 0, 0.218], ["Br", "2a", 0.6818, 0, 0.7194], ["Br", "2a", 1.0251, 0, 0.4378], ["Br", "4b", 0.1793, 0.318, 0.1677], ["Br", "4b", 0.3659, 0.182, 0.7668]], "relaxed_in": "r²SCAN+rVV10", "starting_structure": "a calculated one from the Alexandria database"}, "ground_state": {"method": "r²SCAN+rVV10", "program": "dft", "energy_above_hull_meV_per_atom": 57, "magnetic_order": "antiferromagnetic"}, "notes_on_the_results": {"notes": ["Every transition is moved up by 0.78 eV, which makes the least direct gap 2.30 eV, as in HSE06. That is also its band gap.", "The transition across r²SCAN+rVV10's least direct gap is forbidden or nearly so: its Kane energy 2|p|²/m is under 0.01 eV. The first transition at that point whose mean Kane energy is 1 eV or more lies 2.15 eV higher.", "The polarisations' onsets lie close together: their spread, from where one reaches 1 per μm to where all do, is 0.05 eV.", "Up to 9 eV, the mean ε₂, smoothed by 0.1 eV, has 5 peaks, of which the lowest in energy and the most prominent are 1.9 at 2.5 eV, 3.6 at 4.1 eV, 3.2 at 5.9 eV and 2.9 at 6.7 eV.", "The mean index doesn't rise from 656 nm to 486, where it is 2.21 and 1.71, so it has no Abbe number.", "Sunlight (AM1.5G) offers 8.9 mA/cm² above the band gap of 2.30 eV, of which a film 500 nm thick on a mirror, with no reflection at its front, absorbs 7.3. With only the radiative loss of a perfect absorber with that gap, a film's efficiency would be 13.3%.", "The remaining notes are on the crystal's structure and ground state.", "The crystal's relaxation moved far from the starting structure.", "The crystal's strongest bonds, judged by their lengths, formed layers before its relaxation, and now form a three-dimensional network."]}, "run_times": {"this_property": ["HSE06 single point with band energies (22 atoms, 16 k-points, bands at 5 k-points, spin-polarised): 94 s on 32 vCPUs (Intel Xeon).", "r²SCAN+rVV10 single point with independent-particle optics (22 atoms, 72 k-points, 212 bands, k·p interpolation between the k-points, spin-polarised): 3.4 min on 16 vCPUs (Intel Xeon).", "r²SCAN+rVV10 single point with independent-particle optics (22 atoms, 72 k-points, 1 k-point for the optics, 51 empty bands, spin-polarised): 3.0 min on 16 vCPUs (Intel Xeon).", "Together these used 2.5 vCPU-hours."]}}